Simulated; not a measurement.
{"formula": "Bi2O3", "space_group": "P-42_1c", "property": "a calculation that gave no result", "of": {"calculation": "a search for hops corrected by DFT", "settings": {"ion": "Bi", "by": "interstitial", "directions": 1}}, "method": {"name": "a search for hops corrected by DFT, for the crystal as relaxed in r²SCAN", "program": "UPET 0.3.1, and the DFT code"}, "notes": ["The remaining notes are on the crystal's structure and ground state.", "A real form can lie above another if it is made at high pressure or temperature. DFT can also misrank two forms, as r²SCAN puts rutile above anatase, and hcp Co above bcc.", "With spin–orbit coupling a gap in r²SCAN is usually too narrow, so it needn't be nearer the real one than the gap without."], "structure": {"cell": {"a": 7.851, "c": 5.637}, "sites": [["Bi", "8e", 0.0271, 0.2586, 0.243], ["O", "4d", 0, 0.5, 0.4018], ["O", "8e", 0.1794, 0.2111, 0.5467]], "relaxed_in": "r²SCAN", "starting_structure": "a measured one from the Crystallography Open Database"}, "ground_state": {"method": "r²SCAN", "program": "dft", "energy_above_hull_meV_per_atom": 8, "magnetic_order": "none"}, "notes_on_the_results": {"notes": ["No barrier is given for interstitial Bi, since DFT didn't settle the interstitial in 10 steps from the learned potential's structure. The search ran in the learned potential PET-MAD, in a supercell of 80 atoms that repeats every 11.3 Å, with the crystal's lattice held. The interstitial is made by adding Bi³⁺, against a uniform background charge. A real interstitial may take a lower charge than that. As the potential relaxes it in this supercell, without DFT, the interstitial can rest in several forms. Form A is at (0.00, 0.00, 0.50), with 4 O at 2.40 Å and 4 Bi at 3.08 Å. Form B, which is 0.18 eV higher, is a pair of Bi atoms 2.82 Å apart that share one Bi site. Form C, which is 0.28 eV higher, is a pair of Bi atoms 3.04 Å apart that share one Bi site. Form D, which is 0.31 eV higher, is at (0.20, 0.06, 0.31), with 2 O at 2.13 to 2.20 Å, 2 more O at 2.77 to 3.01 Å and 6 Bi at 3.01 to 3.38 Å. In r²SCAN, form C is the lowest, and form D is 0.17 eV higher, form B is 0.31 eV higher and form A is 0.96 eV higher. Energies are counted from the interstitial's lowest form, and the potential's values, in the same supercell, are in brackets. Those values, all of the potential's other figures below and the lengths of the hops come from structures that the potential relaxed and DFT didn't. The potential's figures are counted from its own lowest form, which it puts 0.28 eV below the one that is lowest in r²SCAN. The interstitial's hops calculated in r²SCAN are one from form C to form B, in which 3 atoms move, but not in step, by 1.31, 1.10 and 1.09 Å, with its saddle at 0.88 eV (0.48); one from form C to form B, in which 2 atoms move together, by 1.05 and 0.95 Å, at 1.27 eV (0.62). DFT's steps broke off before they had settled the form that is 0.31 eV higher, the saddle at 1.27 eV and the saddle at 0.88 eV, so each of those energies is only the last step's, and is no result. The potential's own energies, on structures that it relaxed and DFT didn't, give 0.62 eV in this supercell. DFT has no energy for the saddle that limits the path, so none of its figures counts as a value. The potential's own figures are also in doubt, since the interstitial's forms shift against each other by 0.94 eV between supercells of 80 and 320 atoms. Within one search, any second potential only recalculates the energies, with no atom moved, and its figures aren't given here.", "The remaining notes are on the crystal's structure and ground state.", "The crystal lies 8 meV per atom above another structure of this formula, a measured one (COD 1526458) in space group P2_1/c.", "Without spin–orbit coupling, a wide gap in r²SCAN of an oxide of Bi is typically within about 10% of the measured edge of absorption."]}, "run_times": {"this_calculation": ["The learned potential PET-MAD, relaxations and nudged elastic bands for an interstitial's hops, then single points of the smaller cell in PET-OMat (81 atoms, at least 8 paths, minima and saddles relaxed again with 321 atoms): 99 min on 16 vCPUs (AMD EPYC).", "The learned potential PET-MAD, finite-difference Hessian to precondition DFT's steps, 6 runs (81 atoms): 67 s to 2.0 min each on 4 vCPUs, summing to 11 min.", "r²SCAN single point, 6 runs (81 atoms, 1 k-point, charged cell): 60 to 73 s each on 4 vCPUs (AMD EPYC), summing to 6.7 min.", "r²SCAN single point, 39 runs (81 atoms, 1 k-point, charged cell): 26 to 45 s each on 4 vCPUs (AMD EPYC), summing to 21 min.", "Together these used 29 vCPU-hours."]}}